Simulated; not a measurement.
{"formula": "Tl3CoBr5", "space_group": "I4/mcm", "property": "refractive index and optical absorption", "method": {"name": "r²SCAN+U+rVV10 by independent particles, moved to HSE06's gap, without excitons, local fields, phonons or spin–orbit coupling", "program": "dft", "known_error": "We have no test on magnets, and in our tests on 54 other crystals with direct gaps over 1.2 eV, it missed the refractive index measured below the gap by 3% on average."}, "notes": ["In a magnet one shift for all transitions is crude, and those within an ion's own shell, which colour many such crystals, are missing. If p, d or f levels of Tl form a band edge, spin–orbit coupling mixes them, which can brighten a weak or forbidden transition, though not one that parity forbids.", "Spin–orbit coupling, which is left out, narrows the band gap by an estimated 0.14 eV, and may move the onsets by as much.", "The onsets share the error of HSE06's gap. In our tests on 44 magnetic insulators of 3d metals, HSE06 missed the measured gap, mostly an edge of absorption, by 0.7 eV on average, and was usually too wide.", "The remaining notes are on the crystal's structure and ground state.", "In our tests on five chlorides and bromides, the gap in r²SCAN with a U was up to 1.5 eV too narrow.", "With spin–orbit coupling a gap in r²SCAN+U+rVV10 is usually too narrow, so it needn't be nearer the real one than the gap without.", "r²SCAN+U+rVV10 can choose the wrong magnetic order, or give one to a crystal that really has none."], "structure": {"cell": {"a": 8.522, "c": 15.248}, "sites": [["Tl", "4a", 0, 0, 0.25], ["Tl", "8h", 0.1508, 0.6508, 0], ["Co", "4b", 0, 0.5, 0.25], ["Br", "4c", 0, 0, 0], ["Br", "16l", 0.1575, 0.6575, 0.3473]], "relaxed_in": "r²SCAN+U+rVV10 (U = 2.3 eV on Co)", "starting_structure": "a calculated one from the Alexandria database"}, "values": {"refractive_index_at_long_wavelengths": 2.15, "electronic_permittivity": 4.64, "refractive_index_at_589_nm": 2.25, "refractive_index_at_589_nm_by_polarisation": {"across c": 2.26, "along c": 2.21}, "birefringence_at_long_wavelengths": 0.039, "birefringence_at_589_nm": 0.047, "abbe_number": 17, "onset_of_direct_absorption_at_1_per_μm_eV": 3.31, "onset_above_band_gap_eV": 0.15, "onset_of_direct_absorption_at_10_per_μm_eV": 4.5, "direct_absorption_at_589_nm_per_μm": 0, "efficiency_of_an_ideal_solar_cell_0.5_μm_thick_by_direct_absorption_percent": 2.2}, "ground_state": {"method": "r²SCAN+U+rVV10", "program": "dft", "energy_above_hull_meV_per_atom": 0, "magnetic_order": "antiferromagnetic"}, "notes_on_the_results": {"notes": ["Every transition is moved up by 0.72 eV, which makes the least direct gap 3.18 eV, as in HSE06. The band gap in HSE06 is 3.16 eV, and without phonons nothing is absorbed between the two.", "The transition across r²SCAN+U+rVV10's least direct gap, at Γ, is weak: its Kane energy 2|p|²/m is 0.09 eV, as a mean over polarisations (0.13 across c and 0.00 along c). That is summed over the 2 transitions within about 0.03 eV of the lowest. The first transition at that point whose mean Kane energy is 1 eV or more lies 1.32 eV higher.", "The polarisations' onsets lie close together: their spread, from where one reaches 1 per μm to where all do, is 0.01 eV.", "Up to 10 eV, the mean ε₂, smoothed by 0.1 eV, has a peak of 7.8 at 6.3 eV.", "Sunlight (AM1.5G) offers 1.2 mA/cm² above the band gap of 3.16 eV, of which a film 500 nm thick on a mirror, with no reflection at its front, absorbs 0.8. With only the radiative loss of a perfect absorber with that gap, a film's efficiency would be 2.2%."]}, "run_times": {"this_property": ["HSE06 single point with band energies (18 atoms, 16 k-points, bands at 4 k-points, spin-polarised): 57 s on 16 vCPUs (AMD EPYC).", "r²SCAN+U+rVV10 single point with independent-particle optics (18 atoms, 75 k-points, 198 bands, k·p interpolation between the k-points, spin-polarised): 45 s on 16 vCPUs (AMD EPYC).", "r²SCAN+U+rVV10 single point with independent-particle optics (18 atoms, 75 k-points, 1 k-point for the optics, 45 empty bands, spin-polarised): 63 s on 16 vCPUs (Intel Xeon).", "Together these used 44 vCPU-minutes."]}}